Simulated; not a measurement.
{"formula": "Zn2Te3O8", "space_group": "C2/c", "property": "point defect", "of": {"defect": "C on O's site", "site": ["O", "8f", 0.2355, 0.5179, 0.4624]}, "method": {"name": "HSE06 supercell at one k-point, with the atoms held where r²SCAN left them after a search in PBEsol, and corrected for its size", "program": "VASP 6.6.1, with our DFT code for the band gap and the permittivities, and pydefect 0.10.1 for the correction", "known_error": "Only two deep acceptors' levels were checked, which were 0.06 and 0.13 eV deeper than measured."}, "notes": ["The remaining notes are on the crystal's structure and ground state.", "The gap in r²SCAN is typically 20 to 30% too narrow, by our tests."], "caution": "Some of these results are doubtful; see the notes after them.", "structure": {"cell": {"a": 12.696, "b": 5.192, "c": 11.833, "beta": 99.71}, "sites": [["Zn", "8f", 0.2275, 0.2197, 0.3427], ["Te", "4e", 0, 0.8664, 0.25], ["Te", "8f", 0.1368, 0.2035, 0.0534], ["O", "8f", 0.0815, 0.0908, 0.3545], ["O", "8f", 0.1133, 0.1037, 0.6411], ["O", "8f", 0.1971, 0.388, 0.1863], ["O", "8f", 0.2355, 0.5179, 0.4624]], "relaxed_in": "r²SCAN", "starting_structure": "a measured one from the Crystallography Open Database"}, "values": {"host_band_gap_eV": 4.75, "stable_charges": [4, 2, 0, -2], "further_charges_may_be_stable": true, "transition_levels": [{"charges": "+4/+2", "above_valence_band_eV": 1.81, "below_conduction_band_eV": 2.94}, {"charges": "+2/0", "above_valence_band_eV": 2.65, "below_conduction_band_eV": 2.1}, {"charges": "0/-2", "above_valence_band_eV": 2.65, "below_conduction_band_eV": 2.1}]}, "ground_state": {"method": "r²SCAN", "program": "our DFT code", "energy_above_hull_meV_per_atom": 0, "magnetic_order": "none"}, "notes_on_the_results": {"notes": ["Charges from +4 to −2 were calculated, in a supercell of 78 atoms whose images lie 10.0 Å apart. There, at one mean-value k-point, away from Γ, VASP relaxed 26 defect structures with PBEsol, and then, with r²SCAN, the best at each charge that the defect held. A relaxation stops, often at its first step in the second functional, once it is predicted to gain under 4 meV more in the first or 8 meV in the second, and that gain is counted. One that runs out of steps may have up to 50 meV left. The size correction (after Kumagai and Oba) uses a static permittivity of 10 to 29 by axis. Of three sites it is on the one that is lowest at a charge of −2, by 0.13 and 0.91 eV in PBEsol. Its other charges were started only there, and on another site its levels may differ. Of the four sites that O has, only three were calculated.", "VASP then ran HSE06 on seven of the defect's structures and on the perfect cell, with the atoms held. Those are the states that were stable in r²SCAN or might become so, and the hybrid hasn't tested any other charge. The valence-band top is the perfect cell's highest level, moved by r²SCAN's step from its k-point to the true top, and the gap of 4.8 eV is HSE06's by our DFT code. These values leave out spin–orbit coupling, which narrows the ground state's gap by 0.03 eV.", "As the Fermi level rises through the gap, the defect's charge goes from +4 to +2, then 0, then −2. (+4/+2) lies 1.81 eV above the valence-band top and 2.94 eV below the conduction-band bottom. It takes more than one electron at once (negative U), and there the charge +3 lies 0.62 eV higher. (+2/0) lies 2.65 eV above the valence-band top and 2.10 eV below the conduction-band bottom. It takes more than one electron at once (negative U), and there the charge +1 lies 0.15 eV higher. (0/−2) lies 2.65 eV above the valence-band top and 2.10 eV below the conduction-band bottom. It takes more than one electron at once, but there the charge −1 lies 0.08 eV higher, so near that a negative U isn't shown.", "Counting from the valence-band top, the study from r²SCAN's energies, in the same gap, has (+4/+2) at 1.59 eV; (+2/−1) at 2.50 eV; (−1/−2) at 2.57 eV.", "At a charge of −2, it has 2 Zn at 1.99 to 2.15 Å and 2 Te at 2.03 to 2.08 Å, where O had 2 Te at 1.92 to 2.30 Å and 1 Zn at 2.09 Å. At a charge of 0, it has 1 O at 1.25 Å, 1 Zn at 2.01 Å and 1 Te at 2.12 Å, where O had 2 Te at 1.92 to 2.30 Å and 1 Zn at 2.09 Å (of which 1 Te is now 4.14 Å away), and lies 2.0 Å off the site, and one O atom has moved 1.2 Å off its site. At a charge of +2, it has 1 O at 1.19 Å and 1 Zn at 2.07 Å, where O had 2 Te at 1.92 to 2.30 Å and 1 Zn at 2.09 Å (of which 2 Te are now 2.39 to 3.69 Å away), and lies 1.8 Å off the site, and one O atom has moved 1.1 Å off its site. At a charge of +4, it has 2 O at 1.26 to 1.30 Å and 1 Zn at 1.96 Å, where O had 2 Te at 1.92 to 2.30 Å and 1 Zn at 2.09 Å (of which 2 Te are now 2.66 to 3.61 Å away), and lies 1.3 Å off the site, and one Te atom has moved 1.3 Å away from the defect's site.", "At a charge of +4, HSE06 leaves a force of 0.8 eV/Å, net of any in the perfect cell, on an atom, so that state might gain up to some tenths of an eV by relaxing.", "No charge more positive than +4 was calculated, though it may reach one, so a level may be missing. At a charge of 0 it has moved so far that it is really an interstitial beside a vacancy. Only the nearest neighbours are listed, so longer bonds may be left out.", "HSE06 often makes so wide a gap too narrow, by a few tenths of an eV or, in the widest, by over 2 eV, so levels may lie further from one edge or both than is given, and one just inside the true gap may be missed."]}, "run_times": {"this_property": ["Our DFT code, r²SCAN single point (26 atoms, 24 k-points): 10 s on 4 vCPUs (AMD EPYC 9R45).", "Our DFT code, HSE06 single point with band energies (26 atoms, 16 k-points, bands at 4 k-points): 2.2 min on 16 vCPUs (AMD EPYC).", "Our DFT code, r²SCAN single point with band energies (26 atoms, 60 k-points, bands at 4 k-points): 21 s on 4 vCPUs (Intel Xeon 6975P-C).", "Our DFT code, r²SCAN DFPT Γ-point phonons, permittivity and Born charges with their ground state (26 atoms, 24 k-points, further k-points of its own for the field's response): 78 s on 16 vCPUs (Intel Xeon).", "pydefect, finite-size charge corrections, 34 runs: 2 to 4 s each on 4 vCPUs (AMD EPYC), summing to 1.7 min.", "Its runs, timed or not, include those on the perfect crystal, and the semilocal search for the defect's structures."]}}